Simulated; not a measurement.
{"formula": "Ni4Ge3Si", "space_group": "P2_1/m", "property": "Raman spectrum", "method": {"name": "harmonic modes at Γ, from force constants by perturbation theory in r²SCAN", "program": "The DFT code, with our own scripts for the modes and their symmetries", "known_error": "In our tests on 8 metals, half of 23 measured Raman lines were met within 2.1%, but three were 13 to 15% off."}, "notes": ["Only a few kinds of bond are examined in naming a mode's motion, so it may also stretch others.", "The lines' areas aren't calculated.", "The k-points can move a metal's low modes far: in our tests a denser mesh raised one by half in one metal, and made a large imaginary one real in another."], "caution": "Some of these results are doubtful; see the notes after them.", "structure": {"cell": {"a": 5.28, "b": 3.406, "c": 11.514, "beta": 90.03}, "sites": [["Ni", "2e", 0.001, 0.25, 0.0984], ["Ni", "2e", 0.482, 0.25, 0.1567], ["Ni", "2e", 0.502, 0.25, 0.6577], ["Ni", "2e", 0.9933, 0.25, 0.5986], ["Ge", "2e", 0.3103, 0.25, 0.4579], ["Ge", "2e", 0.3122, 0.25, 0.9554], ["Ge", "2e", 0.8114, 0.25, 0.2903], ["Si", "2e", 0.8144, 0.25, 0.7921]], "relaxed_in": "r²SCAN", "starting_structure": "an ordered model of a disordered alloy, made by putting other elements into a structure from the Materials Project or the Crystallography Open Database and relaxing it with the learned potential PET-OMat"}, "values": {"lines_allowed_by_symmetry": 24, "strongest_line_cm-1": null, "strongest_line_percent_of_area": null, "strongest_line_efficiency_1e-9_per_cm_per_sr": null, "total_efficiency_1e-9_per_cm_per_sr": null, "lines": [{"frequency_cm-1": 80, "symmetry": "Bg", "kinetic_energy_and_motion": "Ni 50%, Ge 45%"}, {"frequency_cm-1": 104, "symmetry": "Ag", "kinetic_energy_and_motion": "Ni 55%, Ge 36%"}, {"frequency_cm-1": 117, "symmetry": "Bg", "kinetic_energy_and_motion": "Ni 48%, Ge 46%"}, {"frequency_cm-1": 133, "symmetry": "Ag", "kinetic_energy_and_motion": "Ge 57%, Ni 38%"}, {"frequency_cm-1": 155, "symmetry": "Ag", "kinetic_energy_and_motion": "Ge 59%, Ni 40%"}, {"frequency_cm-1": 161, "symmetry": "Ag", "kinetic_energy_and_motion": "Ge 53%, Ni 42%"}, {"frequency_cm-1": 161, "symmetry": "Bg", "kinetic_energy_and_motion": "Ni 64%, Ge 34%"}, {"frequency_cm-1": 163, "symmetry": "Ag", "kinetic_energy_and_motion": "Ge 79%, Ni 21%"}, {"frequency_cm-1": 169, "symmetry": "Bg", "kinetic_energy_and_motion": "Ni 66%, Ge 31%"}, {"frequency_cm-1": 181, "symmetry": "Ag", "kinetic_energy_and_motion": "Ni 60%, Ge 36%"}, {"frequency_cm-1": 192, "symmetry": "Ag", "kinetic_energy_and_motion": "Ni 69%, Ge 24%"}, {"frequency_cm-1": 203, "symmetry": "Bg", "kinetic_energy_and_motion": "Ge 55%, Ni 43%; stretches Ni–Ge"}, {"frequency_cm-1": 208, "symmetry": "Ag", "kinetic_energy_and_motion": "Ni 61%, Ge 34%; stretches Ni–Ge"}, {"frequency_cm-1": 215, "symmetry": "Bg", "kinetic_energy_and_motion": "Ni 51%, Ge 45%; stretches Ni–Ge"}, {"frequency_cm-1": 221, "symmetry": "Ag", "kinetic_energy_and_motion": "Ni 56%, Ge 41%; stretches Ni–Ge"}, {"frequency_cm-1": 232, "symmetry": "Ag", "kinetic_energy_and_motion": "Ni 88%; stretches Ni–Ge"}, {"frequency_cm-1": 242, "symmetry": "Ag", "kinetic_energy_and_motion": "Ni 61%, Ge 37%; stretches Ni–Ge"}, {"frequency_cm-1": 251, "symmetry": "Bg", "kinetic_energy_and_motion": "Ni 57%, Ge 43%; stretches Ni–Ge"}, {"frequency_cm-1": 260, "symmetry": "Ag", "kinetic_energy_and_motion": "Ni 52%, Ge 45%; stretches Ni–Ge"}, {"frequency_cm-1": 271, "symmetry": "Ag", "kinetic_energy_and_motion": "Ni 60%, Ge 39%; stretches Ni–Ge"}, {"frequency_cm-1": 286, "symmetry": "Ag", "kinetic_energy_and_motion": "Ni 51%, Si 33%, Ge 16%; stretches Ni–Ge and Ni–Si"}, {"frequency_cm-1": 296, "symmetry": "Ag", "kinetic_energy_and_motion": "Si 40%, Ge 31%, Ni 29%"}, {"frequency_cm-1": 311, "symmetry": "Bg", "kinetic_energy_and_motion": "Si 79%, Ni 21%; stretches Ni–Si"}, {"frequency_cm-1": 380, "symmetry": "Ag", "kinetic_energy_and_motion": "Si 82%, Ni 17%; stretches Ni–Si"}], "optical_modes_by_where_symmetry_allows_them": {"Raman": "16Ag + 8Bg", "infrared": "7Au + 14Bu"}}, "ground_state": {"method": "r²SCAN", "program": "dft", "energy_above_hull_meV_per_atom": 21, "magnetic_order": "none"}, "notes_on_the_results": {"notes": ["In r²SCAN the crystal has no gap, so any laser would be in resonance.", "A separate calculation of its harmonic spectrum, by frozen waves, found no imaginary mode at its own wavevectors."]}, "run_times": {"this_property": ["r²SCAN DFPT Γ-point phonons with their ground state (16 atoms, 420 k-points): 2.4 h on 16 vCPUs (AMD EPYC)."]}}